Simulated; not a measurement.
{"formula": "Pd5Si", "space_group": "Cm", "property": "orbital make-up of the electronic states", "method": {"name": "r²SCAN, with Löwdin's projections of the states", "program": "our DFT code", "known_error": "In our tests on 61 crystals, our DFT code and VASP agreed within 0.05 eV on a centre and 1 point on a share nine times in ten, but another choice of orbitals often changes a share by 10 to 60% of itself, and typically moves a centre by 0.1 eV, or by 0.3 for an early metal's d and 0.7 for a metal's p."}, "notes": ["Our DFT code projects the states on free atoms' orbitals, made orthogonal by Löwdin's method, and our own script averages over energy, so counts and shares are approximate.", "A shell's centre is the mean energy of the middle 80% of its filled states, over all its element's atoms, and its marks are the means around their 10% and 90% points. Its count includes its share of the bonds, so a formally empty shell has one too.", "Energies are from the Fermi level, and states are counted down to −12 eV, or −17 for Si 3p. A shell may have gaps between its marks, so its centre is a mean and needn't be a level. Weight in a distant band can pull a mark far out, and the centre too.", "Densities of states are of both spins, and are converged to about 5%, except beside narrow peaks and in dips. Those at the Fermi level are averaged over about 0.1 eV, so beside a steep edge they take in its tail.", "The rest of the states lies in shells that aren't named, such as most elements' outer s, or in no orbital, as between the atoms. Most metals' empty p shells aren't projected on, so their neighbours' counts and shares take in part of that weight."], "caution": "The crystal's structure or ground state is in some doubt; see the notes after the results.", "structure": {"cell": {"a": 8.92, "b": 4.21, "c": 5.393, "beta": 120.06}, "sites": [["Pd", "2a", 0, 0, 0], ["Pd", "2a", 0.0621, 0, 0.537], ["Pd", "2a", 0.3315, 0, 0.1029], ["Pd", "2a", 0.4029, 0, 0.6532], ["Pd", "2a", 0.6985, 0, 0.3325], ["Si", "2a", 0.6999, 0, 0.8006]], "relaxed_in": "r²SCAN", "starting_structure": "a calculated one from the Alexandria database"}, "values": {"filled_shells": {"Pd 4d": {"electrons_per_atom": 9.3, "centre_eV": -2.82, "lower_mark_eV": -5.0, "upper_mark_eV": -0.8}, "Si 3p": {"electrons_per_atom": 2.5, "centre_eV": -4.59, "lower_mark_eV": -6.0, "upper_mark_eV": -1.5}}, "states_at_the_fermi_level_per_eV_per_atom": 0.51, "mean_states_per_eV_per_atom_in_ranges_from_the_fermi_level": {"−1.5 to 0 eV": 1.32, "−0.3 to 0 eV": 0.61, "0 to 0.3 eV": 0.45, "0 to 1.5 eV": 0.36}, "shares_at_the_fermi_level_percent": {"Pd 4d": 73, "Si 3p": 9, "the rest": 18}, "states_at_the_fermi_level_per_eV_per_atom_of_its_element": {"Pd 4d": 0.45, "Si 3p": 0.27}}, "ground_state": {"method": "r²SCAN", "program": "our DFT code", "energy_above_hull_meV_per_atom": 63, "magnetic_order": "none"}, "notes_on_the_results": {"notes": ["Within 1.5 eV of the Fermi level the density of states, per eV and atom and averaged over about 0.1 eV, is highest (1.85) at −1.20 eV. Within 1.5 eV of the Fermi level it is lowest (0.26) at +1.25 eV.", "The remaining notes are on the crystal's structure and ground state.", "Another structure of this formula, one built by analogy with a form of Pd₅Ge, in space group C2/m, lies 54 meV per atom below the crystal."]}, "run_times": {"this_property": ["Our DFT code, r²SCAN single point with density of states (6 atoms, 800 k-points, 4,536-point k-mesh for the density of states): 58 s on 16 vCPUs (AMD EPYC)."]}}